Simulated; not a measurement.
{"step": "AlH(CH3)2* → AlH(CH3)* + CH3*", "covered_by": "CH3*, 12 in the cell, or 8.6 a nm²", "face": "Al₃Ti(110)", "about": "Part of a network of reactions for the thermal atomic layer deposition of Al3Ti on itself. The slab was cut from the crystal at rev-vdW-DF2's lattice (a = 3.833, c = 8.610 Å), and is 8.1 Å thick, with its lowest 57% of atoms held and Al outermost. In rev-vdW-DF2 it had the lowest surface energy of 23 endings of 9 low-index faces that aren't polar, each in its smallest cell, at chemical potentials midway between those of the film's equilibria with its two neighbouring solids. In rev-vdW-DF2's tests of this slab with Cl, CO and an adatom, a finer k-mesh than the energies' moved an energy of adsorption by up to 0.03 eV (1.9%), a wider cell (where the site was the same) by 0.007 eV (0.5%), and more held layers by 0.07 eV (4.5%), where the percentages are of those energies' mean size.", "method": "Plane-wave PAW DFT in our DFT code. rev-vdW-DF2 made the structures and vibrations, from starts that learned potentials proposed, and r²SCAN+rVV10, optB88-vdW and RPBE are single points on those structures. optB88-vdW is close kin to rev-vdW-DF2, so their agreement shows little. RPBE has no dispersion, so it binds large fragments too weakly, to the slab and to each other. A star marks what is adsorbed. Energies are electronic, with no zero-point energy unless they say so. PET-MAD ran with D3 dispersion. The slab is Al66Ti18, with its lowest 48 atoms held, in a cell of 1.40 nm² by 27.5 Å, with a dipole correction. Its k-mesh is 2×2 shifted for structures and 3×3 shifted for energies, which are extrapolated from a Gaussian smearing of 0.2 eV. Each energy had a search for lower electronic states. rev-vdW-DF2's also tested for a magnet, and the other methods have spin only where it found one. In a bond or a structure the slab's atoms are marked (s) and the layer's (l), and z is from the slab's highest atom under the layer alone. Atoms count as bonded within 1.22 times the sum of their covalent radii plus 0.1 Å, and hollows of different stacking aren't told apart. Wavenumbers are with the slab held still, so by the reduced mass the stretch of a bond to one of its atoms is too low, by up to about half where that atom is much the lighter. The layer is held still too, so the stretch of a heavy atom's bond to one of its light atoms can be several times too low. The layer's copies are spectators, and whatever the equation names is added to them. Every structure has that same count, which stay whole on the slab but are arranged anew, and its energy is taken against the layer alone, as its own search arranged it, which needn't be the lowest way. What is added can squeeze the spectators into the rest of a small cell, which can cost more than on a wide face at this coverage. Only a metal atom that is added, bare or in a complex, may bond to spectators, and not if one of its ligands is their like. Any other bond to one counts as another species, and so as another step. Whether such a layer would form, or last at a process's temperature, isn't tested here. Each reactant and product is at its lowest found, in a cell of its own with the whole layer. But AlH(CH3)2* was sought by landing the free molecule, so a lower form may lie behind a barrier. A path may pass through such a form, and the values still count from the given one.", "the_layer_alone_in_rev-vdW-DF2": {"copies_by_their_bonds": {"C to 1 Al": 12}}, "search": "The learned potential PET-MAD began 36 scans and 80 guesses with the bonds half made, tried tops in 144 further arrangements of the spectators, and refined the lowest.", "known_errors": ["Against 15 barriers of small molecules on Ru, Rh, Ir and NiAl, derived from measurements (three are those of functionals that match molecular beams, one of them RPBE), the mean absolute error was 0.41 eV (46% of the mean size) in rev-vdW-DF2, 0.50 (55%) in r²SCAN+rVV10, 0.35 (39%) in optB88-vdW and 0.16 (18%) in RPBE. On average rev-vdW-DF2 put the 7 from the gas 0.56 eV (77%) too low, the 5 splittings on the surface 0.29 eV (31%) too low and the 3 recombinations 0.28 eV (22%) too high. In rev-vdW-DF2, 29 differences between them of over 0.2 eV (0.87 on average) were 58% off, and 86% had the right sign. So rev-vdW-DF2 missed our pass mark (0.2 eV and 25%, with differences under 50% off and 85% right in sign). RPBE met it. Trends between faces are barely tested. No measured case had a halogen, a precursor or a large ligand, or was on Mo or a silicide.", "In all 26 whole reactions that were checked against tabulated enthalpies (of metal halides, carbonyls and RuO₄), all four methods put the way from the gaseous precursor to the film too far uphill, by a mean 1.6 to 1.9 eV a molecule (47% to 57% of the mean size). Their spread doesn't show this error, and how it's shared among the steps is unknown.", "That check is of clean faces. Among spectators only two values were checked, water's binding among O on Ru and CO's barrier to burning among O on Rh (with 0.44 of a layer, against the measured 0.5), and the mean absolute error was 0.18 eV (20% of the mean size) in rev-vdW-DF2, 0.33 (37%) in r²SCAN+rVV10, 0.18 (21%) in optB88-vdW and 0.27 (30%) in RPBE. These are too few for a pass.", "A lower arrangement may exist. A fragment that is no step's reactant has seldom had such a start.", "Of 161 random states and tops on covered faces, a search twice as long from another seed found one lower by over 0.1 eV for 29 (18%), by 1.12 eV at most, and only a higher one for 25. It found one for 1 of the 2 that had none.", "In 14 random cases with no spin in the narrower cells, VASP's r²SCAN+rVV10 gave the saddles' heights over their two ends within 0.008 eV of this program's on average (1.0% of their mean size), and 0.04 eV at worst."], "outcome": "Its barrier is unknown, which doesn't show that the step is slow. At the top that was found, a spectator had reacted or been pushed off, or an atom of the slab had left its site. That may mean that the layer leaves it no room or reacts with it, or only that the search failed.", "reaction_energy_eV": {"covered": {"rev-vdW-DF2": 0.37, "r²SCAN+rVV10": 0.3, "optB88-vdW": 0.62, "RPBE": 1.69, "range": "1.39 eV, 187% of their mean size (0.32 eV without RPBE)", "signs": "agree"}, "clean": {"rev-vdW-DF2": 0.04, "r²SCAN+rVV10": 0.12, "optB88-vdW": 0.02, "RPBE": -0.09}}, "notes": ["AlH(CH3)2* is bound differently on the clean face (Al to 2 Al and 1 Ti; C to 1 Al; H to 1 Al), so the two faces' values are of unlike states."], "doubts": ["Some of these results are doubtful; see the notes after them."], "notes_on_the_results": {"doubts": ["In rev-vdW-DF2 3 of 5 starts of AlH(CH3)2* didn't stay as they were. The lowest of those moved an atom of the surface by 2.2 Å, 1.17 eV below the given state, which may be short-lived.", "In rev-vdW-DF2 2 of 6 starts of AlH(CH3)2* on the clean face didn't stay as they were. The lowest of those became AlH(CH3)* + CH3*, 0.03 eV below the given state, which may be short-lived.", "AlH(CH3)*, with the layer, moves an atom of the slab by about 1.65 Å, so it doesn't simply lie on the face as that was cut.", "In rev-vdW-DF2 2 of 5 starts of AlH(CH3)* didn't stay as they were. The lowest of those moved an atom of the surface by 1.8 Å, 0.45 eV above the given state.", "CH3*, with the layer, moves an atom of the slab by about 1.57 Å, so it doesn't simply lie on the face as that was cut.", "In rev-vdW-DF2 4 of 5 starts of CH3* didn't stay as they were. The lowest of those moved an atom of the surface by 2.1 Å, 1.25 eV below the given state, which may be short-lived.", "The layer itself may not last. In rev-vdW-DF2 a structure of it in which one of the slab's atoms left its site lay 0.73 eV lower, and was set aside."]}, "run_times": ["a search for a fragment's layers with the learned potential PET-MAD (172 atoms): 10,396 s on 16 vCPUs (AMD EPYC).", "anneals by molecular dynamics, and relaxations with a learned potential, and not DFT (132 atoms): 80 s on one shared H100.", "relaxations with a learned potential, and not DFT (132 atoms): 3 s on one shared H100.", "rev-vdW-DF2 relaxation of a slab in our DFT code, 4 runs (132 atoms): 74 to 283 s each on 16 vCPUs (AMD EPYC).", "rev-vdW-DF2 single point on a slab in our DFT code, with a search for lower electronic states, 3 runs (132 to 142 atoms): 18 to 267 s each on 16 vCPUs (AMD EPYC).", "a search for a fragment's poses with the learned potential PET-MAD (94 atoms): 1,845 s on 16 vCPUs (Intel Xeon).", "a search for a step's saddles with the learned potential PET-MAD, 2 runs (94 to 142 atoms): 963 to 4,295 s each on 16 vCPUs (AMD EPYC, Intel Xeon).", "a search for a fragment's poses among spectators with the learned potential PET-MAD (142 atoms): 1,244 s on 16 vCPUs (AMD EPYC).", "rev-vdW-DF2 search for a saddle and its ends in our DFT code, with the learned potential PET-MAD choosing the steps (142 atoms): 1,224 s on 16 vCPUs (Intel Xeon).", "r²SCAN+rVV10 single point on a slab in our DFT code, with a search for lower electronic states, 2 runs (132 to 142 atoms): 150 to 167 s each on 16 vCPUs (AMD EPYC).", "optB88-vdW single point on a slab in our DFT code, with a search for lower electronic states, 2 runs (132 to 142 atoms): 47 to 51 s each on 16 vCPUs (AMD EPYC).", "RPBE single point on a slab in our DFT code, with a search for lower electronic states, 2 runs (132 to 142 atoms): 49 to 53 s each on 16 vCPUs (AMD EPYC, Intel Xeon).", "rev-vdW-DF2 force constants of an adsorbate by finite differences in our DFT code, 2 runs (142 atoms): 495 to 573 s each on 16 vCPUs (AMD EPYC, Intel Xeon)."]}